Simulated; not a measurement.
{"material": "bilayer LuAgP₂Se₆", "family": "van der Waals bilayers", "design": {"layer": "LuAgP2Se6"}, "joint": "bilayer LuAgP₂Se₆", "method": "Two layers in vacuum, at 0 K, with their atoms and lattice relaxed in r²SCAN+rVV10 (PAW, 500 eV, and 700 eV for the lattice). They are also pressed up to 1.2 Å closer and relaxed again, and the lower minimum is kept. Stiffnesses are those between the layers' centres of mass, with each plane of atoms free to move as a whole, and that for shear is the mean of two directions. The parted layers keep the joint's lattice. Where a crystal has two unlike gaps that alternate, only one is calculated. Band gaps are found on a k-mesh, where any spin–orbit shift is r²SCAN's, and any shift to HSE06 is interpolated from a mesh that may be coarser. Energies and forces have no spin–orbit coupling or dipole correction. No other stacking, magnetic order or charge-density wave is sought.", "check_against_measurements": {"summary": "Against the shear modes of few-layer graphene, hBN and 18 stacks of chalcogenides, measured by Raman scattering or pump and probe, the mean shear stiffness was 38% off in a change between two of them, and it met the check's bar only without Bi₂Te₃ (Zhao et al., 2014), which had been set aside beforehand. It was too low in every case, and by 26 to 62% in the tellurides, among them MnBi₂Te₄ (Bartram et al., 2022), the only magnet or ternary, and one crystal's softer direction was threefold off (Froehlicher et al., 2017). Against breathing modes the normal stiffness was too low in 17 of 20 crystals, and most of its error is from Bi₂Te₃ and MnBi₂Te₄, whose measurements others contradict. The gap was 0.15 Å wider on average than 26 bulk crystals' (Crystallography Open Database), or 0.08 Å without the four whose outermost atoms are pnictogens. The work of separation missed its bar, and at 0.19 J/m² off in a change did no better than predicting none.", "properties": {"shear stiffness": {"bar": "met", "least_change_taken_as_resolved": "40%"}, "normal stiffness": {"bar": "missed, with an error in a change of 76% on all 20 crystals, against a bar of 28%, and 104% for predicting no change", "least_change_taken_as_resolved": "80%"}, "gap between the layers": {"bar": "missed, with an error in a change of 0.33 Å, against a bar of 0.15, and 0.64 for predicting no change", "least_change_taken_as_resolved": "0.35 Å"}}, "failed": {"work of separation": "an error in a change of 0.19 J/m², against a bar of 0.10 and 0.19 for predicting no change"}}, "start": "The layers began as they lie in a library's structure of the crystal, which a learned potential had relaxed. The library doesn't list that structure as measured. Their gap began at 3.59 Å. Once relaxed, they were pressed 1.2 Å closer and relaxed again, which led to the same energy, within 0.002 J/m².", "spins": "The calculation has no spin polarisation.", "k_mesh": [10, 10], "values": {"normal_stiffness_GPa_per_nm": 42.3, "breathing_mode_per_cm": 25.4, "breathing_mode_share_of_rigid_motion": 0.99, "shear_stiffness_GPa_per_nm": 16.9, "shear_modes_per_cm": [16.1, 16.1], "gap_between_outermost_nuclei_angstrom": 3.186, "nearest_atoms": "Se–Se", "nearest_distance_angstrom": 3.85, "work_of_separation_J_per_m2": 0.255, "rigid_pull_angstrom_and_J_per_m2": [[-0.362, 0.0418], [-0.182, 0.009], [-0.002, 0.0], [0.178, 0.0062], [0.358, 0.0212], [0.538, 0.0407], [0.718, 0.062], [0.898, 0.083], [1.078, 0.1028]], "one_layer_as_it_lies_in_the_joint": {"method": "HSE06 plus r²SCAN's spin–orbit shift", "band_gap_eV": 2.66}, "bilayer": {"method": "HSE06 plus r²SCAN's spin–orbit shift", "band_gap_eV": 2.62}}, "structure_before_relaxing": {"lattice_angstrom": [[6.6487, 0.0, 0.0], [-3.3244, 5.758, 0.0], [0.0, 0.0, 25.92]], "symbols": ["Lu", "Ag", "P", "P", "Se", "Se", "Se", "Se", "Se", "Se", "Lu", "Se", "Se", "P", "Se", "Se", "Ag", "P", "Se", "Se"], "positions_angstrom": [[0.0, 0.0, 9.393], [0.0, 3.839, 9.393], [3.324, 1.919, 8.267], [3.324, 1.919, 10.519], [1.207, 1.844, 11.167], [4.318, 3.791, 11.167], [2.331, 3.791, 7.619], [4.448, 0.123, 11.167], [5.442, 1.844, 7.619], [2.2, 0.123, 7.619], [0.0, 0.0, 16.527], [2.117, 3.914, 14.753], [1.124, 5.635, 18.301], [0.0, 3.839, 15.401], [-2.117, 3.914, 18.301], [-1.124, 5.635, 14.753], [3.324, 1.919, 16.527], [0.0, 3.839, 17.653], [0.993, 1.967, 18.301], [-0.993, 1.967, 14.753]], "layer": [0, 0, 0, 0, 0, 0, 0, 0, 0, 0, 1, 1, 1, 1, 1, 1, 1, 1, 1, 1]}, "structure": {"lattice_angstrom": [[6.5396, 0.0, 0.0], [-3.2698, 5.6634, 0.0], [0.0, 0.0, 25.92]], "symbols": ["Lu", "Ag", "P", "P", "Se", "Se", "Se", "Se", "Se", "Se", "Lu", "Se", "Se", "P", "Se", "Se", "Ag", "P", "Se", "Se"], "positions_angstrom": [[0.0, 0.0, 9.576], [0.0, 3.776, 9.621], [3.27, 1.888, 8.456], [3.27, 1.888, 10.708], [1.181, 1.801, 11.368], [4.239, 3.74, 11.368], [2.276, 3.728, 7.81], [4.389, 0.122, 11.368], [5.36, 1.828, 7.81], [2.173, 0.107, 7.81], [0.0, 0.0, 16.346], [2.089, 3.862, 14.554], [1.097, 5.556, 18.112], [0.0, 3.776, 15.214], [-2.091, 3.835, 18.112], [-1.119, 5.541, 14.554], [3.27, 1.888, 16.301], [0.0, 3.776, 17.466], [0.994, 1.935, 18.112], [-0.969, 1.924, 14.554]], "layer": [0, 0, 0, 0, 0, 0, 0, 0, 0, 0, 1, 1, 1, 1, 1, 1, 1, 1, 1, 1]}, "run_times": ["r²SCAN+rVV10 relaxation of the lattice in the DFT code, 2 runs (20 atoms): 253 to 334 s each on 16 vCPUs (AMD EPYC, Intel Xeon).", "r²SCAN+rVV10 relaxation, 3 runs (10 to 20 atoms): 13 to 60 s each on 16 vCPUs (AMD EPYC, Intel Xeon).", "r²SCAN+rVV10 single points, 9 runs (20 atoms): 302 to 1,310 s each on 16 vCPUs (AMD EPYC, Intel Xeon).", "r²SCAN+rVV10 band edges, 4 runs (10 to 20 atoms): 10 to 38 s each on 16 vCPUs (AMD EPYC, Intel Xeon).", "r²SCAN spin–orbit band edges (10 atoms): 152 s on 16 vCPUs (Intel Xeon).", "HSE06 band edges, 2 runs (10 to 20 atoms): 46 to 125 s each on 16 vCPUs (AMD EPYC).", "r²SCAN spin–orbit band edges (20 atoms): 114 s on 60 vCPUs (Intel Xeon)."]}